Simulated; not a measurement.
{"formula": "BaCoF4", "space_group": "Cc", "property": "lattice thermal conductivity", "of": {"temperature_K": 600}, "method": {"name": "the phonons' Boltzmann equation by relaxation times, with three-phonon and isotope scattering but none by spins, and wave-like tunnelling between branches, on forces from r²SCAN+U", "program": "The DFT code and phono3py 4.13, with our own scripts for the force constants", "known_error": "In our tests near 300 K, some in PBEsol, crystals that were too anharmonic for this method or had imaginary modes came out at 0.3 to 4 times the measured value."}, "notes": ["Those differ slightly, which adds to the error of any difference between the runs, and can by itself fail a check.", "An element's sites are numbered in the order in which the structure lists them.", "Wavevectors q are in the reciprocal axes of the conventional cell.", "The remaining notes are on the crystal's structure and ground state.", "In our tests on five chlorides and bromides, the gap in r²SCAN with a U was up to 1.5 eV too narrow. We have tested no fluoride, whose gap may be several eV too narrow.", "r²SCAN+U can choose the wrong magnetic order, or give one to a crystal that really has none.", "With a U, an order of the d orbitals can distort a crystal far more than it really does."], "caution": "Some of these results are doubtful; see the notes after them.", "values": {"conductivity_W_per_m_K": null}, "structure": {"cell": {"a": 4.2, "b": 14.545, "c": 5.871, "beta": 90.08}, "sites": [["Ba", "4a", 0, 0.1463, 0], ["Co", "4a", 0.0032, 0.412, 0.9578], ["F", "4a", 0.0001, 0.3335, 0.2349], ["F", "4a", 0.0028, 0.0781, 0.4493], ["F", "4a", 0.0071, 0.4714, 0.6397], ["F", "4a", 0.4976, 0.2004, 0.2588]], "relaxed_in": "r²SCAN+U (U = 2.3 eV on Co)", "starting_structure": "a measured one from the Crystallography Open Database"}, "ground_state": {"method": "r²SCAN+U", "program": "dft", "energy_above_hull_meV_per_atom": 2, "magnetic_order": "antiferromagnetic"}, "notes_on_the_results": {"notes": ["The conductivity isn't settled, since the fitted force constants give imaginary phonons, among them one of 9i cm⁻¹ at q = (1/2, 0, 5/12) (in the Brillouin zone of Cc), with 68% of its kinetic energy on Ba and 31% on F (17% on F2), which may be the fit's error or a real instability.", "With the imaginary modes simply left out, phono3py gives 0.72 W/(m K) at 600 K, as a mean over directions, with principal values from 0.65 to 0.81. That is by relaxation times and tunnelling, and without four-phonon scattering. It may be far off, and counts as no value. In our test in DFT, five real crystals with modes of up to 110i cm⁻¹ came out at 0.3 to 1.9 times their measured conductivities.", "The forces are those of the antiferromagnetic state that was calculated, at 0 K. Its spins or orbitals then have less symmetry than the crystal, so the fit averages the force constants over their domains, and misses the harmonic forces by 0.5%. Heat that the spins carry is left out, and so is their scattering of phonons. That scattering would lower the lattice's part, above all where the spins are disordered. In our test at 300 K, MnF₂, MnO and MnTe, and NiO and Fe₂O₃ with a U, came out at 0.7 to 1.4 times their measured conductivities, but Cr₂O₃ at 3.4 times.", "Its harmonic spectrum, by frozen waves, leaves it unsettled whether any mode is imaginary. The lowest came out at 9i cm⁻¹ at q = (1/2, 1/2, 1/2).", "The remaining notes are on the crystal's structure and ground state.", "The crystal's structure is within 0.1 Å of space group Cmc2_1.", "The crystal's relaxation began in space group Cmc2_1 with 12 atoms in the primitive cell, and didn't keep that symmetry."]}, "run_times": {"this_property": ["Drawing of randomly displaced supercells: 3 s on 4 vCPUs (AMD EPYC).", "r²SCAN+U single point, 71 runs (spin-polarised): from 33 s (72 atoms, 4 k-points) to 12 min (120 atoms, 6 k-points) on 16 vCPUs, summing to 4.0 h.", "r²SCAN+U single point, with its SCF unconverged, 3 runs (spin-polarised): from 11 min (96 atoms, 4 k-points) to 24 min (120 atoms, 3 k-points) on 16 vCPUs (AMD EPYC), summing to 57 min.", "r²SCAN+U single point, 3 runs (spin-polarised): from 21 min (96 atoms, 4 k-points) to 1.8 h (120 atoms, 4 k-points) on 32 vCPUs, summing to 2.9 h.", "PBEsol+U single point, 4 runs (24 atoms, spin-polarised): from 21 s (18 k-points, light settings) to 33 s (24 k-points) on 4 vCPUs (AMD EPYC), summing to 1.9 min.", "PBEsol+U search for the lowest filling of the orbitals, 2 runs (24 atoms, 8 k-points, spin-polarised, light settings): 30 s to 2.6 min each on 4 vCPUs (AMD EPYC).", "PBEsol+U relaxation, 2 runs (24 atoms, spin-polarised): 49 s (24 k-points, 6 steps) and 65 s (120 k-points, 2 steps) on 16 vCPUs.", "PBEsol+U single point with band energies, 2 runs (24 atoms, 120 k-points, spin-polarised): 71 s (bands at 47 k-points) and 2.1 min (bands at 125 k-points) on 16 vCPUs (AMD EPYC).", "PBEsol+U DFPT permittivity and Born charges with their ground state (24 atoms, 24 k-points, spin-polarised): 5.0 min on 16 vCPUs (AMD EPYC).", "phono3py, harmonic phonons, after a fit of force constants to given forces (12 atoms, 702 q-points): 2.6 min on 16 vCPUs (AMD EPYC).", "phono3py, phonon Boltzmann transport by relaxation times with three-phonon scattering, after a fit of force constants to given forces (12 atoms, 702 q-points): 5.4 min on 16 vCPUs (AMD EPYC).", "Together these used 178 vCPU-hours."]}}